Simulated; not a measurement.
{"formula": "Ga2Ti5N3", "space_group": "R-3m", "property": "plasma frequency and Fermi velocity", "method": {"name": "r²SCAN", "program": "The DFT code and BoltzTraP2 26.3.1", "known_error": "In our tests on 28 metals, its plasma frequencies missed the measured ones by 13% in the median and were mostly too high, most of all in the magnets Fe and FeSn, at 1.7 and 2.6 times the measured."}, "notes": ["BoltzTraP2 interpolated the bands from 450 irreducible k-points. The sums over the Fermi surface are at 300 K, without spin–orbit coupling. The plasma frequency is Drude's, unscreened. All electrons are taken to have one mean free path λ, which isn't calculated. Correlations that make electrons heavier are left out."], "structure": {"cell": {"a": 2.998, "c": 47.041}, "sites": [["Ga", "6c", 0, 0, 0.0961], ["Ti", "3a", 0, 0, 0], ["Ti", "6c", 0, 0, 0.1912], ["Ti", "6c", 0, 0, 0.283], ["N", "3b", 0, 0, 0.5], ["N", "6c", 0, 0, 0.3598]], "relaxed_in": "r²SCAN", "starting_structure": "a calculated one, made by putting other elements into a structure from the Materials Project or the Crystallography Open Database and relaxing it with the learned potential PET-OMat"}, "values": {"plasma_frequency_eV": 2.86, "rms_fermi_velocity_1e5_m_per_s": 2.62, "resistivity_times_mean_free_path_1e-16_ohm_m2": 17.2, "lowest_plasma_frequency_eV": 2.56, "highest_plasma_frequency_eV": 2.99, "resistivity_times_mean_free_path_along_best_axis_1e-16_ohm_m2": 15.2, "resistivity_times_mean_free_path_along_worst_axis_1e-16_ohm_m2": 23.3}, "ground_state": {"method": "r²SCAN", "program": "dft", "energy_above_hull_meV_per_atom": 13, "magnetic_order": "none"}, "notes_on_the_results": {"notes": ["The plasma frequency is 2.99 eV in the ab plane and 2.56 along c, with a root mean square of 2.86. On their own k-mesh, these sums have 0.56 states per eV and atom at the Fermi level.", "The resistivity times λ is 15.2 × 10⁻¹⁶ Ω m² in the ab plane and 23.3 along c, with a harmonic mean of 17.2."]}, "run_times": {"this_property": ["r²SCAN single point with band energies (10 atoms, 338 k-points, bands at 65 k-points): 10 s on 4 vCPUs (AMD EPYC).", "r²SCAN single point with band energies, 4 runs (10 atoms, 338 k-points): from 7 s (bands at 196 k-points) to 16 s (bands at 450 k-points) on 16 vCPUs (AMD EPYC), summing to 43 s.", "BoltzTraP2, band interpolation and Boltzmann transport, 3 runs (10 atoms, 7 bands): from 4 s (65 irreducible k-points) to 5 s (450 irreducible k-points) on 4 vCPUs (AMD EPYC), summing to 13 s.", "Together these used 13 vCPU-minutes."]}}